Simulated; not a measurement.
{"formula": "TiVPd", "space_group": "P4/nmm", "property": "altermagnetism and spin splitting", "method": {"name": "r²SCAN", "program": "dft", "known_error": "Its classing of a given order agreed with a second analysis for all 137 antiferromagnets in our tests, so it is as sure as the calculated order and structure."}, "notes": ["In the calculated order, spins are opposed in half of the V–V pairs at 2.55 Å and in all at 3.18 Å. The real crystal's pattern can be another."], "caution": "The crystal's structure or ground state is in some doubt; see the notes after the results.", "structure": {"origin_choice": 2, "cell": {"a": 3.18, "c": 8.889}, "sites": [["Ti", "2c", 0.25, 0.25, 0.247], ["V", "2c", 0.25, 0.25, 0.5677], ["Pd", "2c", 0.25, 0.25, 0.9003]], "relaxed_in": "r²SCAN", "starting_structure": "a calculated one from the Alexandria database"}, "values": {"is_altermagnet": false, "largest_spin_moment_within_a_sphere_μB": 0.71}, "ground_state": {"method": "r²SCAN", "program": "dft", "energy_above_hull_meV_per_atom": 12, "magnetic_order": "antiferromagnetic"}, "notes_on_the_results": {"notes": ["It isn't an altermagnet, since a translation takes one spin's atoms to the other's, which makes the two spins' bands the same at every k-point. None of the orders that were searched is one.", "The remaining notes are on the crystal's structure and ground state.", "Only some starts reach its moments, and DFT often gives such a metal moments that the real one lacks, so this one's may not be real."]}}